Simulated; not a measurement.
{"formula": "CoCrSe3", "space_group": "Cmc2_1", "property": "relaxed structure and formation energy", "method": {"name": "r²SCAN", "program": "dft", "known_error": "On magnetic metals in our tests, it missed measured formation enthalpies by 0.08 eV per atom and volumes by 2% on average. Its competing phases and elements may have used any of our builds. Put on one zero, their energies agreed within 0.13 meV per atom in nine of ten, but about one magnetic run in fifty ended in another state."}, "notes": ["A learned potential took the relaxation's first steps, and DFT finished it. No distortion of lower symmetry was looked for, except any that an order of spins or orbitals brings, so the crystal may be unstable against one.", "The hull is built from a list of measured and predicted phases of these elements, in the same method. Most of those were relaxed by a learned potential and then loosely by DFT, which in a few left the potential's cell as it was.", "In our tests the cohesive energies of 22 transition metals missed by 0.4 eV per atom on average, and a compound carries its elements' errors in proportion.", "The states at the Fermi level are averaged over about 0.1 eV.", "A label such as Se1 counts that element's sites, in the structure's order.", "Our list of phases has no other structure of this formula, so none was compared.", "Without a U, r²SCAN can turn an insulating sulfide or selenide with moments into a metal, as r²SCAN did GaV₄S₈ in our tests, though most such metals had no gap in HSE06 either.", "r²SCAN can give a metal moments that are too large, or that the real one lacks, and can choose the wrong order."], "structure": {"cell": {"a": 3.689, "b": 18.877, "c": 5.291}, "sites": [["Co", "4a", 0, 0.0052, 0], ["Cr", "4a", 0, 0.3289, 0.0172], ["Se", "4a", 0, 0.117, 0.25], ["Se", "4a", 0, 0.2119, 0.7986], ["Se", "4a", 0, 0.4471, 0.2332]], "relaxed_in": "r²SCAN", "before_relaxation": {"source": "a calculated one from the Alexandria database", "space_group": "Cmc2_1", "cell": {"a": 3.658, "b": 18.631, "c": 5.302}, "sites": [["Co", "4a", 0, 0.0033, 0], ["Cr", "4a", 0, 0.3293, 0.012], ["Se", "4a", 0, 0.1101, 0.2587], ["Se", "4a", 0, 0.2121, 0.7908], ["Se", "4a", 0, 0.4491, 0.2405]]}}, "values": {"formation_energy_eV_per_atom": -0.496, "energy_above_hull_meV_per_atom": 102, "cohesive_energy_eV_per_atom": 3.66, "band_gap_eV": 0.0, "states_at_fermi_level_per_eV_per_atom": 0.38, "unenhanced_sommerfeld_coefficient_mJ_per_K2_per_mol_of_atoms": 0.89, "density_g_per_cm3": 6.27, "volume_Å3_per_atom": 18.42, "magnetic_order": "ferromagnetic", "kind_of_order_is_decided_in_this_method": true, "net_moment_μB_per_formula_unit": 4.22, "dimensions_of_bonding": 3, "is_polar": true, "nearest_neighbours_Å": {"Co–Se": 2.48, "Cr–Se": 2.49}, "neighbours": {"Co": "6 Se (2 at 2.48, 3 at 2.49 and 1 at 2.66 Å) and 2 Co at 2.65 Å [CoSe₆ octahedron, angles 82 to 96°]", "Cr": "6 Se (3 at 2.49, 1 at 2.51 and 2 at 2.54 Å) [CrSe₆ octahedron, angles 84 to 96°]", "Se1": "2 Co at 2.49 and 2.66 Å, 2 Cr at 2.54 Å and 1 Se at 2.99 Å", "Se2": "3 Cr at 2.49 Å and 1 Se at 2.99 Å", "Se3": "4 Co (2 at 2.48 and 2 at 2.49 Å) and 1 Cr at 2.51 Å"}, "shortest_distances_of_other_pairs_Å": {"Cr–Cr": 3.69, "Co–Cr": 3.81}, "lowest_mixture_of_other_formulas": [{"formula": "CoCr2Se4", "space_group": "Fd-3m", "share_of_atoms": 0.7, "formation_energy_eV_per_atom": -0.711, "structure_is_from": "our own calculations"}, {"formula": "CoSe2", "space_group": "Pnnm", "share_of_atoms": 0.3, "formation_energy_eV_per_atom": -0.335, "structure_is_from": "the Materials Project"}], "energy_above_that_mixture_meV_per_atom": 102}, "notes_on_the_results": {"notes": ["Through its 6 Se, Co shares faces with 2 Co, edges with 2 Co and 2 Cr, and corners with 4 Co (Co–Se–Co 132°) and 4 Cr. Through its 6 Se, Cr shares edges with 2 Co and 2 Cr, and corners with 4 Co and 4 Cr (Cr–Se–Cr 123°).", "The formation energy is relative to ferromagnetic fcc Co (lower in r²SCAN than its usual form), antiferromagnetic bcc Cr and trigonal Se."]}, "run_times": {"relaxation_and_ground_state": ["The learned potential PET-OMat, first guess at the structure, which DFT may not use (10 atoms): 13 s on 4 vCPUs (AMD EPYC).", "r²SCAN single point, 5 runs (10 atoms): from 21 s (60 k-points, spin-polarised) to 47 s (240 k-points, spin-polarised, light settings) on 4 vCPUs (AMD EPYC), summing to 3.0 min.", "r²SCAN single point, 21 runs (spin-polarised): from 16 s (10 atoms, 288 k-points, light settings) to 69 s (20 atoms, 144 k-points, light settings) on 16 vCPUs, summing to 10 min.", "r²SCAN relaxation, 2 runs (spin-polarised): 43 s (10 atoms, 200 k-points, 9 steps) and 44 s (20 atoms, 120 k-points, 6 steps) on 16 vCPUs (AMD EPYC).", "r²SCAN single point with band energies (10 atoms, 480 k-points, bands at 220 k-points, spin-polarised): 43 s on 16 vCPUs (AMD EPYC).", "Together these used 3.5 vCPU-hours."]}}